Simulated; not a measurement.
{"defect": "a vacancy of O", "place": "2.0 Å from the electrode's outer plane at interface 2", "stack": "amorphous SiO₂ between TaN(001) electrodes with 4.0 more O per nm²", "series": ["A vacancy of O, in a stack of amorphous SiO₂ between TaN(001) electrodes with 4.0 more O per nm², by its depth", "A vacancy of O at the interface, for amorphous SiO₂ between electrodes, by the electrode"], "model": "The clean cell has 281 atoms and an area of 126 Å², with sides of 11.2 and 11.2 Å. It repeats the electrode and the oxide with no vacuum, so it's a shorted capacitor with two interfaces, whose outer planes of metal are 19.9 Å apart. The electrode is 5 atomic planes of stoichiometric rock-salt TaN(001). It has r²SCAN's lattice. The oxide has 5 O atoms beyond its formula for each interface. The learned potential PET-MAD melted the oxide and cooled it over 19 ps to its bulk's density, with springs that kept the electrode whole, the silica fully bonded and the layers from mixing. r²SCAN took the lowest of 3 such stacks, tried 28 local disturbances on it (none of the last round lowered it by over 0.06 eV), and relaxed its atoms and period. It is one model, and a real interface has many structures. A barrier comes from a straight line through the oxide's inner potentials, extended towards the metal, though in a glass they can bend. ", "method": "Plane-wave PAW DFT, with waves that fade out about a cutoff of 510 eV and end at 561, a shifted 2×2×1 k-mesh and 0.2 eV of Gaussian smearing, extrapolated to none. The meta-GGA r²SCAN relaxed all the atoms. The screened hybrid HSE06, the meta-GGA LAK and the GGA PBEsol are single points on its structures. Each functional's last run had a search for lower electronic states, and a free spin unless a note says otherwise. A hybrid gives the oxide the widest gap of these, and is the least suited to the metal. The learned potential PET-MAD relaxed 12 starts at this site. r²SCAN relaxed 3 of the resulting forms. Before r²SCAN's lowest form was chosen, another learned potential relaxed 64 distortions of the best so far, and r²SCAN relaxed 2 of the new forms that it gave. The lattice is the clean stack's. Every formation energy includes r²SCAN's step to a 4×4×1 mesh, which is +0.00 eV. The oxide's band edges are its bulk's in the same functional, lined up by the potential at its inner atoms. A glass's lie in the tails of its bands. The cell is neutral, so any charge on the defect comes from the electrodes, whose Fermi level sets it. Every value is for this cell's 8.0 × 10¹³ defects per cm², with no correction to a lone defect. Inside the oxide that density favours smaller charges, lowers a positive defect's levels and raises a negative one's. No value has vibrations or temperature.", "known_errors": "Against 10 measured barriers for electrons, in stacks with stoichiometric interfaces, HSE06 was 1.34 eV off on average (42% of their size), mostly too low. That failed our check, as it did no better between like cases than predicting no change. Against 8 measured barriers for electrons, in stacks with oxidised interfaces, HSE06 was 0.80 eV off on average (25% of their size), mostly too low. That failed our check, as it did no better between like cases than predicting no change. A defect's shift of the barrier had the measured sign in 9 of 9 cases in HSE06, as a median over sites, though 7 of those medians were under 0.1 eV. No formation energy or size of a shift was checked. Where this model's barriers differ from a real gate's, a defect inside the oxide can take another charge there, and its energy differs by about its charge times that. In r²SCAN, doubling the cell's area (at one k-point) lowered the formation energies of charged defects inside the oxide by 0.07 to 0.21 eV in HfO₂ (four cases, averaging 3.5% of their mean size) and by 0.4 to 0.5 eV in SiO₂ (three, 23%). It moved two in amorphous Al₂O₃ by −0.1 and +0.7 eV, the second of which had rebuilt the small cell's glass, and two at an interface by up to 0.06 eV. A harder search, from other random starts, agreed within 0.02 eV in 22 of 23 sampled cases, and lowered one O vacancy in a glass by 1.4 eV (23%). Both used only PET-MAD. Further starts from another learned potential lowered 5 of 50 cases by over 0.1 eV, by a median of 0.4 eV (19%) and up to 4.8, and the method says whether this case had those. No search annealed, so a lower form can still be missed, above all in a glass.", "notes": ["In the scavenging energy for a vacancy of N, the O ended 1.8 Å from that site, in a void beside it. "], "conventions": "A formation energy exchanges atoms with O₂ molecules. Edges and peaks count from the Fermi level, and the near atoms' places from the defect, with z rising through the oxide from interface 1 to 2. The barrier runs from the Fermi level to the oxide's conduction edge. The bands' shift fades towards a far electrode because the two are shorted. The barrier's shift follows that of the bands back to the nearer interface, and a positive one raises the electrode's effective work function. A peak is one in the density of Kohn–Sham states on the oxide's atoms near the defect, between −5 and +2.8 eV, and isn't a charge transition level. An orbital of both spins that lay wholly on those atoms would count as two states. The energy of moving this site's O atom elsewhere is the vacancy's formation energy plus that of the O in its new place, in a separate cell with r²SCAN's structure, so the two don't interact. A negative scavenging energy means that the electrode's interior would take it. An O that is added at the interface often takes another's site and pushes that one along it or into the oxide, so its energy depends on this model's structure.", "the_site_in_the_clean_stack_in_r²SCAN": [{"atom": "O139", "bonds_angstrom": ["Si 1.63", "Ta 1.93"], "bader_charge": -1.43}], "formation_energy_eV": {"HSE06": 5.46, "LAK": 5.8, "r²SCAN": 5.74, "PBEsol": 5.27}, "scavenging_energies_eV": {"between the electrode's inner atoms": {"HSE06": 4.76, "LAK": 3.64, "r²SCAN": 4.32, "PBEsol": 4.7}, "in a void beside a vacancy of N that the electrode already has": {"HSE06": 4.43, "LAK": 3.96, "r²SCAN": 4.21, "PBEsol": 4.14}}, "moving_its_O_to_the_nearer_interface_eV": {"HSE06": 2.16, "LAK": 1.97, "r²SCAN": 2.0, "PBEsol": 1.84}, "electron_barrier_of_the_clean_interface_eV": {"HSE06": 3.28, "LAK": 2.68, "r²SCAN": 2.95, "PBEsol": 2.58}, "shift_of_that_barrier_eV": {"HSE06": 0.12, "LAK": 0.12, "r²SCAN": 0.12, "PBEsol": 0.13}, "agreement_of_the_functionals": {"formation_energy": "the same sign in all, with a spread of 0.53 eV, or 10% of its mean size", "shift_of_the_barrier": "the same sign in all, with a spread of 0.01 eV, or 8% of its mean size"}, "relaxed_structure": {"r²SCAN": {"bonds_angstrom": {"Si210": {"O261": 1.64, "O145": 1.66, "O186": 1.7, "Ta12": 2.84}, "Ta12": {"N30": 2.13, "N2": 2.19, "N18": 2.19, "N8": 2.21, "N7": 2.24, "Si210": 2.84}}, "distances_across_the_vacancy_angstrom": {"Si210–Ta12": {"now": 2.84, "clean": 3.26}}, "new_bonds_between_host_atoms_angstrom": {"Ta12–Si210": 2.84}, "largest_move_of_a_host_atom_angstrom": {"within 5 Å": 0.96, "beyond": 0.8}, "near_atoms_angstrom": {"Si210": [-0.67, -0.81, -0.48], "Ta12": [0.1, 0.28, 2.03], "O145": [-1.65, 0.08, -1.47], "O261": [0.03, -1.87, -1.51], "O186": [-1.71, -1.98, 0.18], "N7": [0.56, -1.91, 2.06], "O278": [2.68, -1.1, 0.03], "N8": [-2.07, -0.08, 2.16], "O264": [-2.38, 2.01, 0.16], "N18": [2.23, 0.79, 2.05], "N2": [-0.24, 2.44, 1.99], "Si162": [-2.9, 0.9, -0.9], "O220": [2.65, 0.92, -1.85], "O131": [1.84, 2.83, -0.21], "Ta19": [-1.64, -2.29, 2.02], "Ta25": [2.66, -1.44, 1.93], "Si232": [3.53, -0.1, -0.94], "N30": [-0.05, 0.12, 4.15]}}}, "other_minima_without_the_electronic_search": {"r²SCAN": [{"eV_higher": 0.1}, {"eV_higher": 0.47}]}, "electrons": {"HSE06": {"oxide_edges_nearest_the_defect_in_the_clean_stack_eV": {"valence": -4.19, "conduction": 3.28}, "those_edges_as_the_layer_of_defects_shifts_them_eV": {"valence": -4.11, "conduction": 3.37}, "peaks_that_it_adds_in_that_gap": [{"eV": -2.13, "state": "filled", "states_on_the_near_atoms": 1.0, "mostly_on": ["Si210", "O145"]}], "bader_electrons_gained_by_the_electrode": 0.27, "bader_charges": {"Si210": 2.08, "Ta12": 2.11}, "their_changes_from_the_clean_stack": {"Si210": -1.24, "Ta12": -0.35}, "spin_on_the_near_atoms_muB": 0.0, "shift_of_the_oxide's_bands_eV_by_distance_from_that_interface": {"4 Å": 0.07, "8 Å": 0.07, "11 Å": 0.06, "13 Å": 0.04, "16 Å": 0.02}}, "LAK": {"oxide_edges_nearest_the_defect_in_the_clean_stack_eV": {"valence": -3.54, "conduction": 2.68}, "those_edges_as_the_layer_of_defects_shifts_them_eV": {"valence": -3.46, "conduction": 2.76}, "peaks_that_it_adds_in_that_gap": [{"eV": -1.92, "state": "filled", "states_on_the_near_atoms": 1.0, "mostly_on": ["Si210", "O145"]}], "bader_electrons_gained_by_the_electrode": 0.26, "bader_charges": {"Si210": 2.08, "Ta12": 2.2}, "their_changes_from_the_clean_stack": {"Si210": -1.29, "Ta12": -0.33}, "spin_on_the_near_atoms_muB": 0.0, "shift_of_the_oxide's_bands_eV_by_distance_from_that_interface": {"4 Å": 0.07, "8 Å": 0.07, "11 Å": 0.06, "13 Å": 0.04, "16 Å": 0.02}}, "r²SCAN": {"oxide_edges_nearest_the_defect_in_the_clean_stack_eV": {"valence": -3.41, "conduction": 2.95}, "those_edges_as_the_layer_of_defects_shifts_them_eV": {"valence": -3.32, "conduction": 3.04}, "peaks_that_it_adds_in_that_gap": [{"eV": -1.73, "state": "filled", "states_on_the_near_atoms": 1.0, "mostly_on": ["Si210", "O145"]}], "bader_electrons_gained_by_the_electrode": 0.27, "bader_charges": {"Si210": 2.09, "Ta12": 2.07}, "their_changes_from_the_clean_stack": {"Si210": -1.25, "Ta12": -0.35}, "spin_on_the_near_atoms_muB": 0.0, "shift_of_the_oxide's_bands_eV_by_distance_from_that_interface": {"4 Å": 0.07, "8 Å": 0.07, "11 Å": 0.06, "13 Å": 0.04, "16 Å": 0.02}}, "PBEsol": {"oxide_edges_nearest_the_defect_in_the_clean_stack_eV": {"valence": -3.05, "conduction": 2.58}, "those_edges_as_the_layer_of_defects_shifts_them_eV": {"valence": -2.96, "conduction": 2.67}, "peaks_that_it_adds_in_that_gap": [{"eV": -1.49, "state": "filled", "states_on_the_near_atoms": 1.0, "mostly_on": ["Si210", "O145"]}], "bader_electrons_gained_by_the_electrode": 0.27, "bader_charges": {"Si210": 2.06, "Ta12": 1.93}, "their_changes_from_the_clean_stack": {"Si210": -1.19, "Ta12": -0.36}, "spin_on_the_near_atoms_muB": 0.0, "shift_of_the_oxide's_bands_eV_by_distance_from_that_interface": {"4 Å": 0.08, "8 Å": 0.08, "11 Å": 0.05, "13 Å": 0.04, "16 Å": 0.02}}}, "run_times": ["search of the defect's forms with the learned potential PET-MAD, 5 runs (280 to 282 atoms): 229 to 558 s each on 16 vCPUs (AMD EPYC, Intel Xeon).", "relaxation with r²SCAN, 29 runs (280 to 282 atoms): 135 to 1,531 s each on 16 vCPUs (AMD EPYC, Intel Xeon).", "single point with r²SCAN, 12 runs (280 to 282 atoms): 424 to 1,458 s each on 32 vCPUs (AMD EPYC, Intel Xeon).", "relaxations with a learned potential, and not DFT, 5 runs (280 to 282 atoms): 9 to 16 s each on one shared H100.", "single point with HSE06, 5 runs (280 to 282 atoms): 191 to 238 s each on one H200.", "single point with LAK, 6 runs (280 to 282 atoms): 858 to 1,620 s each on 32 vCPUs (AMD EPYC, Intel Xeon).", "single point with PBEsol, 6 runs (280 to 282 atoms): 390 to 1,269 s each on 32 vCPUs (AMD EPYC, Intel Xeon).", "survey of an interstitial's places with the learned potential PET-MAD, 2 runs (282 atoms): 165 to 201 s each on 16 vCPUs (AMD EPYC).", "single point with HSE06 (281 atoms): 249 s on one H100."]}